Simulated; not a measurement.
{"formula": "NbS2F2", "space_group": "P-1", "property": "surface energy and band edges", "of": {"face": "(0 0 1)", "termination": "S, with SF2 at 0.95 Å beneath it as cut"}, "method": {"name": "r²SCAN+rVV10 on a slab, with HSE06 for the band edges that are marked so", "program": "dft", "known_error": "In our tests on ten faces, ionisation energies were on average 0.4 eV off in HSE06 and 0.8 in r²SCAN, and up to 1.1 and 1.7 too low (MgO), and seven faces' affinities 0.3 and 0.4 eV off on average, and up to 0.9 and 1.2; the surface energy is untested."}, "notes": ["Layers, chains or molecules can stay where the learned potential left them, with forces under the limit, so the outer atoms' moves are unsure.", "The cut breaks no bond between nearest neighbours.", "The slab is bare and stoichiometric. A learned potential (PET-OMat) chose its cut and starting positions, from which r²SCAN+rVV10 relaxed it, with its middle held. A reconstruction may have been missed.", "The remaining notes are on the crystal's structure and ground state.", "The gap in r²SCAN+rVV10 is typically 20 to 30% too narrow, by our tests."], "values": {"surface_energy_J_per_m2": 0.14, "cleavage_energy_meV_per_A2": 17.5, "ionisation_energy_eV": 5.63, "electron_affinity_eV": 3.86, "ionisation_energy_hse06_eV": 6.09, "electron_affinity_hse06_eV": 3.46, "gap_at_face_eV": 1.77, "tensile_surface_stress_averaged_over_directions_N_per_m": 0.1, "outer_atoms_move_out_from_slab_middle_A": {"S": 0.02}}, "structure": {"cell": {"a": 5.3, "b": 5.846, "c": 6.778, "alpha": 97.71, "beta": 109.86, "gamma": 116.85}, "sites": [["Nb", "2i", 0.1379, 0.2746, 0.5001], ["S", "2i", 0.2032, 0.9199, 0.3135], ["S", "2i", 0.2333, 0.1412, 0.8391], ["F", "2i", 0.2111, 0.6483, 0.6784], ["F", "2i", 0.3615, 0.4991, 0.3215]], "relaxed_in": "r²SCAN+rVV10", "starting_structure": "a guess, made by putting other elements into another crystal's structure, and relaxing or resizing it with learned potentials", "slab": {"atoms": 40, "thickness_A": 24.0, "surface_cell": {"a": 5.3, "b": 5.85, "gamma": 116.9}}}, "ground_state": {"method": "r²SCAN+rVV10", "program": "dft", "energy_above_hull_meV_per_atom": 14, "magnetic_order": "none"}, "run_times": {"this_property": ["The learned potential PET-OMat, first guess at the structure, which DFT may not use (10 atoms): 10 s on 4 vCPUs (AMD EPYC).", "The learned potential PET-OMat, screening and relaxations of candidate slabs, 3 runs (at most 128 atoms): from 1.9 min (1 face) to 4.1 min (16 faces) on 16 vCPUs (AMD EPYC), summing to 8.0 min.", "r²SCAN+rVV10 relaxation in a fixed cell, 6 runs (cell with vacuum): from 13 s (30 atoms, 12 k-points, 4 steps) to 68 s (110 atoms, 4 k-points, 7 steps) on 16 vCPUs (AMD EPYC), summing to 3.2 min.", "r²SCAN+rVV10 single point, 9 runs (cell with vacuum): from 7 s (30 atoms, 9 k-points) to 51 s (110 atoms, 6 k-points) on 16 vCPUs (AMD EPYC), summing to 3.3 min.", "r²SCAN+rVV10 single point, 3 runs (10 atoms): from 9 s (80 k-points) to 11 s (96 k-points) on 4 vCPUs (AMD EPYC), summing to 30 s.", "r²SCAN+rVV10 single point with band energies, 3 runs (cell with vacuum): from 29 s (40 atoms, 16 k-points, bands at 38 k-points) to 97 s (110 atoms, 6 k-points, bands at 14 k-points) on 16 vCPUs (AMD EPYC), summing to 3.1 min.", "r²SCAN+rVV10 single point with band energies, 2 runs (10 atoms, bands at 1 k-point): 8 s (60 k-points) and 8 s (48 k-points) on 4 vCPUs (AMD EPYC).", "HSE06 single point with band energies (10 atoms, 60 k-points, bands at 4 k-points): 16 s on 16 vCPUs (AMD EPYC).", "HSE06 single point, 3 runs (cell with vacuum): from 35 s (30 atoms, 9 k-points) to 2.5 min (70 atoms, 4 k-points) on 16 vCPUs (AMD EPYC), summing to 4.1 min.", "Together these used 5.9 vCPU-hours.", "These runs were for 3 cuts of its faces together."]}}